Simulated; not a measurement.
{"formula": "MgPd2Au6", "space_group": "P4_2/mnm", "property": "band gap", "method": {"name": "HSE06, without phonons or spin–orbit coupling", "program": "dft", "known_error": "In our tests HSE06 closed several narrow gaps, of up to 0.3 eV, and an optical one of 0.75 eV. A zero can also be false where the real crystal has a lower symmetry."}, "structure": {"cell": {"a": 8.63, "c": 4.04}, "sites": [["Mg", "2a", 0, 0, 0], ["Pd", "4f", 0.3381, 0.3381, 0], ["Au", "4g", 0.3349, 0.6651, 0], ["Au", "8i", -0.0003, 0.671, 0]], "relaxed_in": "r²SCAN", "starting_structure": "a guess, made by putting other elements into another crystal's structure, and relaxing or resizing it with learned potentials"}, "values": {"band_gap_eV": 0.0, "band_gap_with_spin_orbit_eV": null}, "ground_state": {"method": "r²SCAN", "program": "dft", "energy_above_hull_meV_per_atom": 4, "band_gap_eV": 0.0, "band_gap_with_spin_orbit_eV": 0.0, "magnetic_order": "none"}, "notes_on_the_results": {"notes": ["HSE06 with spin–orbit coupling wasn't run, since so plain a metal would have no gap with it either."]}, "run_times": {"this_property": ["HSE06 single point with band energies (18 atoms, 64 k-points, bands at 7 k-points): 76 s on 16 vCPUs (Intel Xeon)."]}}